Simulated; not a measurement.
{"title": "A matched pair for the selective deposition of Mo: MoCl₅, with pyridine as the inhibitor, on Mo(110) and on Ta₂O₅", "precursor": "MoCl₅ [molybdenum pentachloride]", "inhibitor": "pyridine", "co-reactant": "H₂ [hydrogen]", "series": ["Selective deposition: MoCl₅ [molybdenum pentachloride], after each inhibitor, on two surfaces. The first is bare Mo(110), and the second is amorphous Ta₂O₅ with 4.7 OH per nm²", "Selective deposition: MoCl₅ [molybdenum pentachloride], after pyridine, on two surfaces. The first is bare Mo(110), and the second is each member in turn"], "method": "Plane-wave PAW DFT, on periodic slabs. Learned potentials quenched any glass and proposed the poses and paths, and r²SCAN+rVV10 refined the lowest, so it gives the structures, bond lengths and charges. The other functionals' energies are single points on those structures, with hybrids only where the slab has a gap. A lower pose or path may exist, and only a few sorts of first reaction were searched. On a layer those were up to three sorts at what is left of the surface, and one attack on the inhibitor.", "known_errors": "Such calculations failed our test of whether they predict a measured selectivity. A kinetic rule, which we fixed beforehand, turned their energies into a call of growth on one surface, on the other, or with no selectivity. It was right for 22 of 50 published cases (44%), where always saying “no selectivity” is right for 25. Of the 25 selective cases it got 6 and had 3 backwards, and it called 9 of the other 25 selective. Where all the functionals agreed it was right for 19 of 38. On 24 further cases it got 11, as does that same guess. This tests the slabs, the energies and that rule together, and says nothing of any one energy's accuracy. The simpler comparisons of rates that are given here weren't tested themselves, and neither they nor the methods' agreement should be read as a forecast of whether or where a film grows. Each surface is one small, ideal patch, which is taken to stay as it is. A rate is that of the most reactive site that was found, however scarce, so a face with few such sites can seem as reactive as one with many. Steps, grain boundaries, dirt, later reactions, the precursor's decomposition in the gas and the growth of nuclei are left out, so a ratio of first steps' rates isn't a film's selectivity. This method's transition states missed our check against measurements: r²SCAN+rVV10 put 18 of 19, mostly of small molecules on silicon and metals, lower against the gas than experiments do, and was off by 0.38 eV on average (76% of their mean size, or 3.7 decades in a rate at 250 °C), and rev-vdW-DF2 by 0.30 eV (59%). A second check judged r²SCAN+rVV10's mean errors by pass marks that we fixed beforehand. Its measurements are mostly of small molecules, and its desorptions mostly of weakly bound ones, near 200 K. The 55 free-energy barriers to desorption from metals were 22% off, mostly too high, which passes, but is no better than guessing one value for all (rev-vdW-DF2 was 30% off, mostly too low, and misses). Without Au and Ag r²SCAN+rVV10's error is 32%, which would miss. The 31 on bare oxides and graphite were 18% off, which passes (rev-vdW-DF2 was 29% off, and misses). The 20 prefactors of desorption were 1.5 decades off, mostly too high, which only just passes, but is no better than guessing one value for all. The 16 free-energy barriers to a first reaction on metals were 26% off, mostly too low, which misses (rev-vdW-DF2 was 26% off, mostly too low, and misses). The 14 free-energy barriers to a layer's decomposition on metals were 51% off, mostly too high, which misses, and is no better than guessing one value for all (rev-vdW-DF2 was 50% off, and misses). The worst was four times too high, in a perfect layer that left its fragments no free site, and 3 more layers gave no value. The 10 chances that a precursor reacts at a collision were 4.2 decades off, too high in 8, which misses, and is no better than guessing one value for all (rev-vdW-DF2 was 4.0 decades off, too high in 8, and misses). About half of those references are our estimates from the dose that saturates a face, whereas the calculation is for its best site. The 12 chances that H₂ or CH₄ reacts at a collision with a metal were 1.6 decades off, too high in 12, which passes (rev-vdW-DF2 was 1.0 decades off, too high in 10, and passes). The 43 full layers' densities were 27% off, which misses. On metals the outcome was right for 42 of 43 molecules that react on heating, and 18 of 27 that leave whole, which misses. Another 5 of its slowest cases hadn't ended. No rate was checked for a precursor of Mo, Ru or Hf, on a native oxide, or for any precursor on a layer. The Ta₂O₅ slab isn't in its lowest form. The values here count from the slab as it was prepared, unless they say otherwise.", "definitions": "Energies are electronic ones, in eV, with no zero-point term. A binding energy, a top and a reaction energy count from the surface and the molecule apart, and are negative where they lie lower. A reaction's top is its highest saddle, or what stands in for one, and its products may lie higher still. Its barrier is that top above the whole molecule's bound state, as it's given. No barrier was searched between that state and the gas or a path's start, so the desorption barrier is taken as the binding's size. A reaction's values are those of the site where its path was followed, and its product may lie lower at another. A table of the fastest reaction's rates takes each method's own fastest at each temperature. But on a layer each reaction's way in from the gas was followed too, and gives the top where it's the harder step. A layer's loss counts from the intact layer, with any co-reactant apart. It's that of one of the better-held molecules, so a weaker one may go sooner, and the last ones later. A method that has no value for it is given r²SCAN+rVV10's in the fates. Those and the uptakes are a freshly dosed layer's, before any co-reactant. A star marks what is bound to the surface, and ·H a molecule or ligand that has taken up a hydrogen.", "rates": {"about": "Rates are by transition-state theory, from each named method's energies on r²SCAN+rVV10's structures, with a value for each temperature. The spread is the range of the methods' logarithms. rev-vdW-DF2 and optB88-vdW are close kin, so their agreement shows little. Gases are ideal, with their translation, rigid rotation, symmetry number and spin. Calculated vibrations are r²SCAN+rVV10's harmonic ones, of the whole molecule and of the surface's light atoms that it engages. A small imaginary one counts as real, and any under 50 cm⁻¹ is raised to that. Vibrations from the clean face are r²SCAN+rVV10's harmonic ones for the same sort of state without the inhibitor, so they leave out any entropy that crowding takes. Estimated vibrations come from a rule of ours, which turns a gas's rigid motions into soft vibrations and is fitted to calculated ones, so their prefactors are only typical ones. On 919 calculated states, most of them outside that fit, it misses the free energy's thermal part by 12% on average (about 13-fold in a rate at 280 °C), and by far more with bulky ligands, so it's shifted to match a like calculated state where there is one. Every site is taken to cover 0.2 nm², to match the calculated one, to ignore its neighbours and to trap each molecule that strikes it while it's empty. Desorption follows from that by detailed balance. “At once” marks a constant over kT/h, about 10¹³ s⁻¹, where this theory fails and no spread is given. A reaction's rate is how fast an unreacted site is converted for good, if that were its only reaction. A product can fall back until its by-product leaves, or until a further step uses it up, which is assumed to take a second. Only the time that a site spends unreacted is counted, so a rate can exceed that step's. A reaction with no barrier, whose product lies below the bound molecule, is taken straight from the gas, with no wait as that molecule, so its rate is an upper limit. A layer's group that leaves as a molecule counts as lost only once it's in the gas. An H atom that splits off an arriving molecule on a metal is assumed not to return. The rate includes the wait for a molecule, so it can't exceed the collisions, and methods that all reach that limit may still differ on the barrier. Tunnelling, other conformers and a weakly bound molecule's free gliding are left out, so the spread isn't the whole error. These are single steps on an ideal face, and not rates of growth.", "celsius": [250, 400, 550], "pressures_Pa": {"precursor": 10, "inhibitor": 100, "co-reactant": 100}}, "surfaces": {"Mo(110)": {"is": "bare Mo(110)", "work_function_eV": {"r²SCAN+rVV10": 4.74}}, "Ta₂O₅": {"is": "amorphous Ta₂O₅ with 4.7 OH per nm²", "note": "This is one patch of 1.3 nm² of one glass, whose sites differ from each other and from other patches'.", "slab's_band_edges_from_the_vacuum_eV": {"r²SCAN+rVV10": {"highest_filled": -6.63, "lowest_empty": -2.87}, "HSE06-D3(BJ)": {"highest_filled": -7.41, "lowest_empty": -2.54}}}}, "precursor_on_the_clean_surfaces": {"Mo(110)": {"cell": "1.12 nm², 64 atoms before the gas, 3×3 k-points and 510 eV", "doubts": ["Some of these results are doubtful; see the notes after them."], "whole_molecule": {"held_by": "4 bonds between its Mo and the face's Mo and 8 bonds between its Cl and the face's Mo", "shortest_distances_Å": {"its Mo to the face's Mo": 2.58, "its Cl to the face's Mo": 2.41}, "its_most_stretched_bond": "Mo–Cl, by 16%", "bader_charge_of_the_bound_molecule_e": -1.8, "binding_energy_eV": {"r²SCAN+rVV10": -6.78, "rev-vdW-DF2": -6.31, "optB88-vdW": -6.23, "spread": "0.55 eV (8%)"}, "vibrations": "calculated"}, "fastest_reaction_by_r²SCAN+rVV10_at_400_C": {"equation": "MoCl₅ → MoCl₄* + Cl*", "doubts": ["Some of these results are doubtful; see the notes after them."], "sort": "scission of its Mo–Cl bond", "bader_charge_of_the_gas's_atoms_at_its_end_e": -2.19, "reaction_energy_eV": {"r²SCAN+rVV10": -7.56, "rev-vdW-DF2": -6.98, "optB88-vdW": -6.85, "spread": "0.71 eV (9%)"}, "vibrations": "calculated", "notes_on_the_results": {"doubts": ["No barrier was found on the path to its product, so its rate is an upper limit."]}}, "log10_rate_of_the_fastest_reaction_per_site_per_second": {"r²SCAN+rVV10": [4.1, 4.1, 4.0], "rev-vdW-DF2": [4.1, 4.1, 4.0], "optB88-vdW": [4.1, 4.1, 4.0], "spread": [0.0, 0.0, 0.0]}, "notes_on_the_results": {"doubts": ["The search for poses also met a reacted state (MoCl₅ → MoCl₃* + Cl* + Cl*) at about -7.7 eV in r²SCAN+rVV10, below the bound molecule and every product on the surface that is given. No path to it is given, so the molecule may be held more firmly than these values and rates suggest."]}}}, "inhibitor_on_the_clean_surfaces": {"Mo(110)": {"cell": "1.12 nm², 64 atoms before the gas, 3×3 k-points and 510 eV", "whole_molecule": {"held_by": "1 bond between its N and the face's Mo and 9 bonds between its C and the face's Mo", "shortest_distances_Å": {"its N to the face's Mo": 2.08, "its C to the face's Mo": 2.2}, "its_most_stretched_bond": "C–N, by 6%", "bader_charge_of_the_bound_molecule_e": -1.15, "binding_energy_eV": {"r²SCAN+rVV10": -3.17, "rev-vdW-DF2": -2.86, "optB88-vdW": -2.65, "spread": "0.52 eV (16%)"}, "vibrations": "calculated", "desorption": {"log10_prefactor_per_second_at_400_C": 17.9, "log10_rate_constant_per_second": {"r²SCAN+rVV10": [-12.4, -5.6, -1.4], "rev-vdW-DF2": [-9.4, -3.3, 0.6], "optB88-vdW": [-7.4, -1.7, 1.8], "spread": [5.0, 3.9, 3.2]}}}, "fastest_reaction_by_r²SCAN+rVV10_at_400_C": {"equation": "pyridine → C₅H₄N* + H*, by C–H scission", "doubts": ["Some of these results are doubtful; see the notes after them."], "sort": "scission of one of its C–H bonds", "lengths_at_its_top_Å": {"C–H, parting": 1.66}, "bader_charge_of_the_gas's_atoms_at_its_end_e": -1.78, "barrier_eV": {"r²SCAN+rVV10": 0.82, "rev-vdW-DF2": 0.76, "optB88-vdW": 0.78, "spread": "0.06 eV (7%)"}, "top_eV": {"r²SCAN+rVV10": -2.35, "rev-vdW-DF2": -2.1, "optB88-vdW": -1.87, "spread": "0.48 eV (20%)"}, "reaction_energy_eV": {"r²SCAN+rVV10": -3.29, "rev-vdW-DF2": -2.95, "optB88-vdW": -2.74, "spread": "0.55 eV (17%)"}, "vibrations": "calculated", "log10_prefactor_per_second_at_400_C": 13.5, "notes_on_the_results": {"doubts": ["By r²SCAN+rVV10 at 400 °C its H could return within a second, so its rate holds only if that H is carried off."]}}, "log10_rate_of_the_fastest_reaction_per_site_per_second": {"r²SCAN+rVV10": [5.4, 5.4, 5.3], "rev-vdW-DF2": [5.4, 5.4, 5.3], "optB88-vdW": [5.4, 5.4, 5.3], "spread": [0.0, 0.0, 0.0]}}, "Ta₂O₅": {"cell": "1.27 nm², 102 atoms before the gas, 1×1 k-points and 540 eV", "whole_molecule": {"held_by": "1 bond between its N and the face's Ta", "shortest_distances_Å": {"its N to the face's Ta": 2.38}, "bader_charge_of_the_bound_molecule_e": 0.11, "binding_energy_eV": {"r²SCAN+rVV10": -1.45, "rev-vdW-DF2": -1.31, "optB88-vdW": -1.52, "HSE06-D3(BJ)": -1.55, "ωB97M-V": -1.52, "spread": "0.24 eV (17%)"}, "vibrations": "calculated", "desorption": {"log10_prefactor_per_second_at_400_C": 16.8, "log10_rate_constant_per_second": {"r²SCAN+rVV10": [4.4, 7.2, 8.9], "rev-vdW-DF2": [5.6, 8.1, 9.7], "optB88-vdW": [3.7, 6.6, 8.5], "HSE06-D3(BJ)": [3.4, 6.4, 8.2], "ωB97M-V": [3.7, 6.6, 8.5], "spread": [2.2, 1.7, 1.5]}}}, "fastest_reaction_by_r²SCAN+rVV10_at_400_C": {"equation": "pyridine → C₅H₅N(H)*, with what it took from the face in brackets", "doubts": ["Some of these results are doubtful; see the notes after them."], "sort": "a reaction in which the face's O–H bond parts", "lengths_at_its_top_Å": {"O–H, parting": 1.06, "N–H, forming": 1.49}, "bader_charge_of_the_gas's_atoms_at_its_end_e": 0.27, "reaction_energy_eV": {"r²SCAN+rVV10": -1.2, "rev-vdW-DF2": -1.16, "optB88-vdW": -1.3, "HSE06-D3(BJ)": -1.3, "ωB97M-V": -1.12, "spread": "0.18 eV (15%)"}, "vibrations": "calculated and estimated", "log10_prefactor_per_second_at_400_C": 12.4, "notes_on_the_results": {"doubts": ["A constrained structure stands in for its transition state, so its rate is rough. By r²SCAN+rVV10 at 400 °C its product mostly falls back, so its rate rests on the assumed further step, and would be higher if that is quicker."]}}, "log10_rate_of_the_fastest_reaction_per_site_per_second": {"r²SCAN+rVV10": [-2.9, -4.2, -5.7], "rev-vdW-DF2": [-2.4, -4.5, -5.9], "optB88-vdW": [-2.5, -3.4, -5.0], "HSE06-D3(BJ)": [-2.9, -3.5, -5.1], "ωB97M-V": [-4.2, -4.8, -6.2], "spread": [1.8, 1.4, 1.2]}}}, "inhibitor_layers": {"Mo(110)": {"form": "a layer of C₅H₄N from pyridine, held by N–Mo and C–Mo bonds (pyridine → C₅H₄N* + ½ H₂)", "molecules_in_the_cell": 7, "molecules_per_nm2": 4.6, "height_Å": 5.1, "bonds_to_the_face": {"C–Mo": {"for_each_molecule": 2.7, "mean_Å": 2.32}, "N–Mo": {"for_each_molecule": 2.3, "mean_Å": 2.28}}, "share_of_the_face_hidden_from_above": 0.93, "widest_opening_from_above_Å": 1.1, "widest_opening_with_one_missing_Å": 1.5, "energy_of_adding_the_first_eV": {"r²SCAN+rVV10": -2.46, "rev-vdW-DF2": -2.28, "optB88-vdW": -2.1, "spread": "0.36 eV (15%)"}, "loss_by_H₂": {"equation": "C₅H₄N* + H₂ → pyridine + H*", "doubts": ["Some of these results are doubtful; see the notes after them."], "top_eV": {"rev-vdW-DF2": 0.14, "optB88-vdW": 0.24}, "reaction_energy_with_the_by_product_in_the_gas_eV": {"r²SCAN+rVV10": 0.96, "rev-vdW-DF2": 0.82, "optB88-vdW": 0.85, "spread": "0.14 eV (15%)"}, "vibrations": "calculated", "log10_rate_per_molecule_per_second": {"r²SCAN+rVV10": [-5.9, -0.7, 1.7], "rev-vdW-DF2": [-2.7], "optB88-vdW": [-2.4, 1.1, 1.9]}, "notes_on_the_results": {"doubts": ["Its path passes through a minimum at -1.45 eV in r²SCAN+rVV10, and its rate includes the wait there, with another state's vibrations standing in for that minimum's.", "Its saddle is DFT's version of a proposed path's top, and wasn't joined to the reactants and the product, so a higher one may lie on the way.", "The saddle relaxes back to a split H₂, whose energy is known only in r²SCAN+rVV10. The other methods' rates shift that by their median difference in 35 like losses on this face.", "The layer is crowded, in that its weakest molecule gains 1.4 eV less than a lone one in r²SCAN+rVV10. Any one molecule's loss can relieve that, so a fast loss may only thin the layer."]}}}, "Ta₂O₅": {"form": "a layer of whole pyridine molecules (pyridine → pyridine*)", "doubts": ["Some of these results are doubtful; see the notes after them."], "molecules_in_the_cell": 2, "molecules_per_nm2": 1.6, "height_Å": 2.5, "bonds_to_the_face": {"N–Ta": {"for_each_molecule": 1.0, "mean_Å": 2.4}}, "share_of_the_face_hidden_from_above": 0.41, "widest_opening_from_above_Å": 5.4, "widest_opening_with_one_missing_Å": 9.5, "face's_protons_left_in_the_cell": {"O–H": 6}, "energy_of_adding_the_first_eV": {"r²SCAN+rVV10": -1.49, "rev-vdW-DF2": -1.39, "optB88-vdW": -1.6, "HSE06-D3(BJ)": -1.55, "ωB97M-V": -1.54, "spread": "0.21 eV (14%)"}, "notes_on_the_results": {"doubts": ["The layer that we call full hides 41% of the face, not counting the face's own groups, and has an opening 5.4 Å wide. One more molecule can be added, and only our criterion on its energy stops the layer there."]}}}, "precursor_on_a_full_layer": {"Mo(110)": {"cell": "1.54 nm², with 158 atoms in the slab and its layer, 2×2 k-points and a cutoff of 510 eV", "doubts": ["Some of these results are doubtful; see the notes after them."], "not_searched": ["No further reaction was searched, since in the learned potential the precursor reacts freely with the face itself."], "whole_molecule": {"held_by": "the charge that it has traded with the surface, with no bond or hydrogen bond, going by distances", "shortest_distances_Å": {"its Cl to an inhibitor's H": 2.54}, "height_of_its_Mo_above_the_undisturbed_layer's_highest_heavy_atom_Å": 2.6, "bader_charge_of_the_bound_molecule_e": -0.9, "binding_energy_eV": {"r²SCAN+rVV10": -2.51, "rev-vdW-DF2": -2.02, "optB88-vdW": -2.28, "spread": "0.49 eV (20%)"}, "vibrations": "estimated", "desorption": {"log10_prefactor_per_second_at_400_C": 16.8, "log10_rate_constant_per_second": {"r²SCAN+rVV10": [-6.0, -0.9, 2.3], "rev-vdW-DF2": [-1.2, 2.8, 5.4], "optB88-vdW": [-3.7, 0.9, 3.8], "spread": [4.8, 3.7, 3.1]}}}, "fastest_reaction_by_r²SCAN+rVV10_at_400_C": {"equation": "MoCl₅ → MoCl₄* + Cl*, where the product has changes beyond this equation (1 more Cl parted from the Mo)", "doubts": ["Some of these results are doubtful; see the notes after them."], "sort": "scission of its Mo–Cl bond", "reaction_energy_eV": {"r²SCAN+rVV10": -2.32, "rev-vdW-DF2": -1.68, "optB88-vdW": -1.66, "spread": "0.66 eV (28%)"}, "vibrations": "from the clean face and estimated", "notes_on_the_results": {"doubts": ["No barrier was found on the path to its product. By r²SCAN+rVV10 at 400 °C its product mostly falls back, so its rate rests on the assumed further step, and would be higher if that is quicker.", "That nothing hinders its way from the gas is the learned potential's finding alone.", "Other bonds changed too, or an inhibitor was pushed up, and the energies include that."]}}, "note_on_the_rates": "They take the molecule to wait as the bound ion, whose coverage isn't known. An empty site's rate, which is an upper limit, has a log10 of 2.3 at 400 °C in r²SCAN+rVV10.", "log10_rate_of_the_fastest_reaction_per_site_per_second": {"r²SCAN+rVV10": [-3.0, -2.6, -2.4], "rev-vdW-DF2": [-4.4, -3.7, -4.6], "optB88-vdW": [-7.1, -5.8, -5.2], "spread": [4.1, 3.2, 2.8]}, "notes_on_the_results": {"doubts": ["The bound precursor is partly or wholly an ion, with no bond to the face or the layer. Such ions repel, so this binding holds only for about one to a cell, and doesn't show that they would fill the sites. No hybrid checked that transfer of charge, which semilocal functionals tend to overstate."]}}, "Ta₂O₅": "It wasn't calculated, since this layer isn't shown to stay at any of these temperatures, by any of the methods."}, "precursor_on_a_layer_with_one_molecule_missing": {"Mo(110)": {"cell": "1.54 nm², with 148 atoms in the slab and its layer, 2×2 k-points and a cutoff of 510 eV", "doubts": ["Some of these results are doubtful; see the notes after them."], "not_searched": ["No further reaction was searched, since in the learned potential the precursor reacts freely with the face itself."], "whole_molecule": {"held_by": "the charge that it has traded with the surface, with no bond or hydrogen bond, going by distances", "shortest_distances_Å": {"its Cl to the face's Mo": 3.49}, "height_of_its_Mo_above_the_undisturbed_layer's_highest_heavy_atom_Å": 1.6, "bader_charge_of_the_bound_molecule_e": -0.99, "binding_energy_eV": {"r²SCAN+rVV10": -2.58, "rev-vdW-DF2": -1.99, "optB88-vdW": -2.3, "spread": "0.59 eV (23%)"}, "vibrations": "estimated", "desorption": {"log10_prefactor_per_second_at_400_C": 16.8, "log10_rate_constant_per_second": {"r²SCAN+rVV10": [-6.6, -1.4, 1.9], "rev-vdW-DF2": [-1.0, 3.0, 5.5], "optB88-vdW": [-3.9, 0.7, 3.6], "spread": [5.6, 4.4, 3.6]}}}, "fastest_reaction_by_r²SCAN+rVV10_at_400_C": {"equation": "MoCl₅ → MoCl₄* + Cl*", "doubts": ["Some of these results are doubtful; see the notes after them."], "sort": "scission of its Mo–Cl bond", "reaction_energy_eV": {"r²SCAN+rVV10": -3.24, "rev-vdW-DF2": -2.6, "optB88-vdW": -2.65, "spread": "0.64 eV (20%)"}, "vibrations": "from the clean face and estimated", "notes_on_the_results": {"doubts": ["No barrier was found on the path to its product, so its rate is an upper limit.", "That nothing hinders its way from the gas is the learned potential's finding alone."]}}, "log10_rate_of_the_fastest_reaction_per_site_per_second": {"r²SCAN+rVV10": [4.1, 4.1, 4.0], "rev-vdW-DF2": [4.1, 3.9, 1.1], "optB88-vdW": [4.1, 4.0, 1.4], "spread": [0.0, 0.2, 2.9]}, "other_reactions": [{"equation": "MoCl₅ → its products* (Mo–Cl parted)", "doubts": ["Some of these results are doubtful; see the notes after them."], "r²SCAN+rVV10": {"reaction_energy_eV": -2.87}, "notes_on_the_results": {"doubts": ["No barrier was found.", "That nothing hinders its way from the gas is the learned potential's finding alone.", "Its product has a MoCl₄ with no bond to the face or the layer. Whether that would stay wasn't calculated."]}}], "notes_on_the_results": {"doubts": ["The bound precursor is partly or wholly an ion, with no bond to the face or the layer. Such ions repel, so this binding holds only for about one to a cell, and doesn't show that they would fill the sites. No hybrid checked that transfer of charge, which semilocal functionals tend to overstate."]}}, "Ta₂O₅": "It wasn't calculated, since this layer isn't shown to stay at any of these temperatures, by any of the methods."}, "comparison": {"about": "These are calculated steps on ideal slabs, and no forecast of whether or where a film grows, even where the methods agree. A rule that we built on such steps called 22 of 50 published cases of selective deposition rightly (44%), where always saying “no selectivity” gets 25. What follows comes from the same states as the rates above. The precursor's uptake is how often an empty site gains it for at least a second. Where the bound molecule stays that long, every collision is assumed to count, less any that a calculated saddle before that state turns back. Otherwise it's the collisions times the chance of its likeliest reaction that leaves its central atom there. It has a range where a product can fall back or carry that atom off, or where the whole molecule, if it ignored its neighbours, would fill most sites but leaves within a second, as the further step that uses that state up takes a second or no time. Where r²SCAN+rVV10 has a by-product leave within that second, its calculated exit is the further step, and gives no range. By our own criterion the inhibitor stays where a lone molecule takes the layer's form within 100 s at 100 Pa, and then can't return to the gas within a second. A form that loses an H to a metal, or an acidic one to a bare metallic nitride's N or a metal's adsorbed O (whose hop to the metal is assumed), stays instead unless it's over 0.2 eV uphill in free energy, with that H adsorbed or gone as H₂ at 0.1 Pa, and always where we lack the H's energy. The layer is then taken to be complete, unless heat removes one of its molecules, or takes one over the top of a scission on a metal (other than a β hydrogen's), within a second, which may only thin it, and the precursor then has no rate. Nor has it where a form that wouldn't last crosses such a top, or loses one of two fragments other than H, sooner than it returns to the gas. Otherwise, where no form stays the surface is taken to be clean, though a few molecules may still break there, and where only another form does, whose layer wasn't calculated, the precursor has no rate. A layer is full by our own cut-off on what a further molecule gains, and a missing molecule's site is as it was before the inhibitor came. Further bonds, cross-links and reactions of a molecule's leftover ligands are left out, and only a few sorts of loss were searched. A form that has given off a by-product is assumed not to return, though on a hydroxylated oxide it might, by taking a neighbouring OH's proton.", "the_inhibitor's_fate": {"Mo(110)": {"note": "These leave out its decomposition, which has no calculated rate.", "r²SCAN+rVV10": ["stays unless it decomposes", "stays unless it decomposes", "stays unless it decomposes"], "rev-vdW-DF2": ["stays unless it decomposes", "stays unless it decomposes", "stays unless it decomposes"], "optB88-vdW": ["stays unless it decomposes", "stays unless it decomposes", "stays unless it decomposes"]}, "Ta₂O₅": {"r²SCAN+rVV10": ["doesn't stay", "doesn't stay", "doesn't stay"], "rev-vdW-DF2": ["doesn't stay", "doesn't stay", "doesn't stay"], "optB88-vdW": ["doesn't stay", "doesn't stay", "doesn't stay"], "HSE06-D3(BJ)": ["doesn't stay", "doesn't stay", "doesn't stay"], "ωB97M-V": ["doesn't stay", "doesn't stay", "doesn't stay"]}}, "log10_of_the_precursor's_uptake_on_Mo(110)_over_that_on_Ta₂O₅": {"without the inhibitor": {"r²SCAN+rVV10": [0.0, 0.0, 0.0], "rev-vdW-DF2": [0.0, 0.0, 0.0], "optB88-vdW": [0.0, 0.0, 0.0], "spread": [0.0, 0.0, 0.0]}}, "at_400_C": {"the inhibitor": "By r²SCAN+rVV10, on Mo(110) the inhibitor stays unless it decomposes, and on Ta₂O₅ it doesn't stay. On Mo(110) H₂ removes a better-held molecule of the layer in very roughly 10^1 s (C₅H₄N* + H₂ → pyridine + H*, +1.0 eV), which may only thin it, as it's crowded. What that leaves can differ from the calculated gap. On Mo(110) no rate is given for the layer's loss by heat. The film's own surface is like Mo(110), so in this model further doses of the inhibitor would fare on the film as they do there.", "without the inhibitor": "By r²SCAN+rVV10, on Mo(110) the precursor binds by 6.8 eV and stays, and is assumed to be taken up at every collision, which is an upper limit, as any barrier on its way in is left out. On Ta₂O₅ the precursor binds by 2.5 eV and stays, and is assumed to be taken up at every collision, which is an upper limit, as any barrier on its way in is left out. Its calculated uptake is within tenfold on the two by all 3 methods. It's over 1 s⁻¹ on both by all 3 methods."}}}